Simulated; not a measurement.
{"formula": "Nb6WRh", "space_group": "I4/mmm", "property": "electric field gradients and quadrupole couplings", "method": {"name": "r²SCAN", "program": "dft", "known_error": "In our tests on 74 crystals, 83 quadrupole couplings of various elements lay typically 10% from the measured ones, and within 25% four times in five, though small ones can be far off."}, "notes": ["The gradients are for atoms at rest. Vzz is the tensor's principal value of largest size. A coupling is the size of eQVzz/h, for the isotope's tabulated quadrupole moment Q (Stone, IAEA, INDC(NDS)-0833, 2021). A site's number counts its element's sites in the structure's order.", "Spin–orbit coupling is left out, which can move the gradients at and beside W. In our tests it moved some heavy elements' by next to nothing, and Bi's in Bi₂Se₃ by over half.", "We haven't compared a gradient at W with measurement, so the known error doesn't cover it."], "caution": "Some of these results are doubtful; see the notes after them.", "values": {"sites": {"Nb1": {"Vzz_1e21_V_per_m2": 5.8, "asymmetry": 0.0, "Vzz_axis": "along c", "isotope": "93Nb", "quadrupole_coupling_size_MHz": 44.9, "highest_NQR_line_MHz": 7.48}, "Nb2": {"Vzz_1e21_V_per_m2": -1.24, "asymmetry": 0.85, "Vzz_axis": "at right angles to c", "isotope": "93Nb", "quadrupole_coupling_size_MHz": 9.63, "highest_NQR_line_MHz": 1.51}, "W": {"Vzz_1e21_V_per_m2": -30.5, "asymmetry": 0.0}, "Rh": {"Vzz_1e21_V_per_m2": 1.82, "asymmetry": 0.0}}}, "structure": {"cell": {"a": 4.587, "c": 13.051}, "sites": [["Nb", "4e", 0, 0, 0.2472], ["Nb", "8g", 0, 0.5, 0.1229], ["W", "2a", 0, 0, 0], ["Rh", "2b", 0, 0, 0.5]], "relaxed_in": "r²SCAN", "starting_structure": "a calculated one from the Alexandria database"}, "ground_state": {"method": "r²SCAN", "program": "dft", "energy_above_hull_meV_per_atom": 45, "magnetic_order": "none"}, "notes_on_the_results": {"notes": ["By Löwdin's projections, Nb1's d orbitals hold 4.38 electrons, and dxy + dx²−y² − (dxz + dyz)/2 − dz² is +0.03, with z along the axis of Vzz; Nb2's d orbitals hold 4.27 electrons, and dxy + dx²−y² − (dxz + dyz)/2 − dz² is −0.11, with z along the axis of Vzz. These counts move charge from anions to cations, so they compare only between sites with like neighbours, and to about 0.03 electron. A positive imbalance makes Vzz more positive, but uneven p orbitals, which aren't counted, often outweigh it.", "At W and Rh, a coarser mesh of k-points may change the gradient by up to a quarter, or by 0.04 × 10²¹ V/m² where it is small.", "Where the asymmetry is near 1, Vzz's sign and axis say little."]}, "run_times": {"this_property": ["r²SCAN single point with electric field gradients (8 atoms, 3,087 k-points): 18 s on 16 vCPUs (Intel Xeon).", "r²SCAN single point with electric field gradients (8 atoms, 1,600 k-points): 40 s on 4 vCPUs (Intel Xeon).", "r²SCAN single point (8 atoms, 800 k-points): 39 s on 4 vCPUs (Intel Xeon).", "Together these used 10 vCPU-minutes."]}}